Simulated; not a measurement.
{"material": "Pt(001) on Ti-ended CaTiO₃(010) (orthorhombic perovskite structure)", "family": "metal films on oxides and halides", "design": {"metal": "Pt(001)", "substrate": "CaTiO3(010):Ti"}, "interface": "Pt(001) on Ti-ended CaTiO₃(010) (orthorhombic perovskite structure)", "metal_structure": "fcc", "model": "A clean film on a clean face, at 0 K. It is strained to a common cell with at least six of its atoms to a layer, and never to a smaller one or a multiple of that, even where the two lattices match, so it usually meets the face at many different sites. The work of adhesion is the work to part them, or twice the metal's surface energy if that is less. The contact angle follows from it by the Young–Dupré equation.", "method": "r²SCAN+rVV10 with PAW at 450 eV, in the DFT code. The learned potential PET-MAD searched for the face's reconstruction and the film's placing, and DFT relaxed the lowest that it found, with the ceramic's lower half held and the film's outer layers rigid. There is no dipole correction. Each material's crystal and surface energy, and an insulator's band edges, were calculated once beforehand, and aren't among this design's timed runs.", "check_against_measurements": {"summary": "The work of adhesion was compared with published wetting, mostly read at second hand (Harding 1970, Ogino 1973, Li 1992, Gladkikh 2015, and others). Nearly all is of liquid drops, whose works were divided by 0.78, the median ratio of the liquids' measured tensions to the calculated surface energies. On 46 pairs, changes were 0.73 J/m² off, against 0.84 for predicting none, but changes of substrate alone were no better than predicting none, and Fe, Co and Ni on silica came out about 1 J/m² too low. So the least change is supported only for a change of metal. A single contact angle, fitted to all pairs, does better, at 0.60. Pairs that reacted in the laboratory were left out, though some are allowed here, such as Ti on MgO. The angle was not scored, and the height and the barrier are unchecked. Three pairs that were found later, on Y₂O₃ and BaTiO₃, were missed by 0.4 to 0.6 J/m², and leave those figures nearly as they are. Only 16 of the listed crystals were compared, so the rest are unchecked, as are films of Sb, Bi and compounds.", "properties": {"work of adhesion": {"bar": "missed, with an error in a change of 0.73 J/m² where at most 0.45 was allowed, and 73% of signs right where 80% were needed", "least_change_taken_as_resolved": "0.8 J/m²"}}, "failed": {"a work of adhesion's change between two substrates": "an error in a change of 0.68 J/m², against a bar of 0.45 and 0.60 for predicting no change"}}, "warnings": ["This face's ending names its highest atoms, or an ionic crystal's highest cation, which needn't make up its whole outer plane.", "There is no Hubbard U, and no spin unless the metal is a magnet, so electrons that pass to the oxide's cations are poorly described."], "work_of_adhesion_J_per_m2": 1.42, "work_to_part_J_per_m2": 1.42, "work_to_part_before_sides_relax_J_per_m2": 1.95, "work_to_part_by_PET_MAD_J_per_m2": 0.83, "given_back_as_sides_relax_J_per_m2": {"film": 0.14, "ceramic": 0.4}, "contact_angle_degrees": 116, "metal_surface_energy_J_per_m2": 2.5, "ceramic_surface_energy_mean_of_both_faces_J_per_m2": 1.47, "first_layer_above_highest_ceramic_atom_angstrom": 1.97, "first_layer_to_nearest_ceramic_atom": {"Pt–Ca": {"least_angstrom": 4.22, "mean_angstrom": 4.56, "film_atoms": 15, "film_atoms_near_the_least": 10, "near_means_within_angstrom": 0.35}, "Pt–O": {"least_angstrom": 2.05, "mean_angstrom": 2.63, "film_atoms": 15, "film_atoms_near_the_least": 6, "near_means_within_angstrom": 0.35}, "Pt–Ti": {"least_angstrom": 2.63, "mean_angstrom": 2.91, "film_atoms": 15, "film_atoms_near_the_least": 11, "near_means_within_angstrom": 0.35}}, "in_the_top_angstrom_of_a_cell_of_the_bare_face": "4 O and 2 Ti", "area_angstrom2": 116.3, "film_principal_strains": [0.062, -0.0524], "angle_as_laid_between_film_shortest_in_plane_bond_and_face_shortest_repeat_degrees": 14.2, "k_mesh": [3, 3, 1], "electron_barrier_with_HSE06_edges_eV": 1.23, "ceramic_HSE06_gap_on_its_mesh_eV": 3.94, "barrier_range_over_the_middle_atoms_eV": 0.16, "barrier_definition": "The bulk's HSE06 conduction edge, lined up on the electrostatic potential at the slab's middle atoms, less the slab's r²SCAN+rVV10 Fermi level. The range is the span of those atoms' line-ups. That span is between single sites of a thin, relaxed slab, and isn't the mean's error. In 173 test designs the innermost atoms alone moved the mean by at most about 0.25 eV.", "bulk_HSE06_and_r2SCAN_edges_seconds_on_16_CPUs": 83, "crystals": ["CaTiO₃ is indexed in Pnma, with a = 5.435 Å, b = 7.608 Å, c = 5.350 Å, as DFT relaxed it. It started from the Crystallography Open Database's entry 1567488, which PET-MAD relaxed first."], "structure_relaxed_by_PET_MAD": {"cell_angstrom": [[0.0, 10.869, 0.0], [-10.701, -5.435, 0.0], [0.0, 0.0, 32.713]], "elements": ["Ca", "Ca", "Ca", "Ca", "Ca", "Ca", "Ca", "Ca", "O", "O", "O", "O", "O", "O", "O", "O", "O", "O", "O", "O", "O", "O", "O", "O", "Ti", "Ti", "Ti", "Ti", "Ti", "Ti", "Ti", "Ti", "O", "O", "O", "O", "O", "O", "O", "O", "Ca", "Ca", "Ca", "Ca", "Ca", "Ca", "Ca", "Ca", "O", "O", "O", "O", "O", "O", "O", "O", "O", "O", "O", "O", "O", "O", "O", "O", "Ti", "Ti", "Ti", "Ti", "Ti", "Ti", "Ti", "Ti", "O", "O", "O", "O", "O", "O", "O", "O", "Ca", "Ca", "Ca", "Ca", "Ca", "Ca", "Ca", "Ca", "O", "O", "O", "O", "O", "O", "O", "O", "O", "O", "O", "O", "O", "O", "O", "O", "Ti", "Ti", "Ti", "Ti", "Ti", "Ti", "Ti", "Ti", "O", "O", "O", "O", "O", "O", "O", "O", "Ca", "Ca", "Ca", "Ca", "Ca", "Ca", "Ca", "Ca", "O", "O", "O", "O", "O", "O", "O", "O", "O", "O", "O", "O", "O", "O", "O", "O", "Ti", "Ti", "Ti", "Ti", "Ti", "Ti", "Ti", "Ti", "O", "O", "O", "O", "O", "O", "O", "O", "Pt", "Pt", "Pt", "Pt", "Pt", "Pt", "Pt", "Pt", "Pt", "Pt", "Pt", "Pt", "Pt", "Pt", "Pt", "Pt", "Pt", "Pt", "Pt", "Pt", "Pt", "Pt", "Pt", "Pt", "Pt", "Pt", "Pt", "Pt", "Pt", "Pt", "Pt", "Pt", "Pt", "Pt", "Pt", "Pt", "Pt", "Pt", "Pt", "Pt", "Pt", "Pt", "Pt", "Pt", "Pt", "Pt", "Pt", "Pt", "Pt", "Pt", "Pt", "Pt", "Pt", "Pt", "Pt", "Pt", "Pt", "Pt", "Pt", "Pt"], "positions_angstrom": [[-2.589, 0.269, 5.69], [-2.589, 5.704, 5.69], [-7.94, 5.704, 5.69], [-7.94, 0.269, 5.69], [-5.434, 2.986, 5.691], [-5.434, -2.448, 5.691], [-0.084, 2.986, 5.691], [-0.084, 8.421, 5.691], [-2.329, 2.584, 5.5], [-2.329, 8.019, 5.5], [-7.679, -2.85, 5.5], [-7.679, 2.584, 5.5], [-0.345, 5.302, 5.5], [-0.345, -0.133, 5.5], [-5.696, -0.133, 5.5], [-5.696, 5.302, 5.5], [-3.752, 4.331, 7.121], [-3.752, -1.104, 7.121], [-9.102, -1.104, 7.121], [-9.102, 4.331, 7.121], [-4.272, 1.613, 7.121], [-4.272, 7.048, 7.121], [-9.622, -3.821, 7.121], [-9.622, 1.613, 7.121], [-2.675, 2.772, 7.351], [-2.675, 8.206, 7.351], [-8.026, -2.663, 7.351], [-8.026, 2.772, 7.351], [-5.349, 0.054, 7.351], [-5.349, 5.489, 7.351], [-10.699, -5.38, 7.351], [-10.699, 0.054, 7.351], [-1.594, 1.084, 7.67], [-1.594, 6.518, 7.67], [-6.944, 6.518, 7.67], [-6.944, 1.084, 7.67], [-1.079, 3.801, 7.67], [-1.079, 9.235, 7.67], [-6.43, -1.634, 7.67], [-6.43, 3.801, 7.67], [-2.64, 5.206, 9.345], [-2.64, -0.229, 9.345], [-7.991, -0.229, 9.345], [-7.991, 5.206, 9.345], [-0.034, 2.488, 9.345], [-0.034, 7.923, 9.345], [-5.385, 7.923, 9.345], [-5.385, 2.488, 9.345], [-3.073, 2.814, 9.313], [-3.073, 8.249, 9.313], [-8.423, -2.621, 9.313], [-8.423, 2.814, 9.313], [-4.952, 0.097, 9.313], [-4.952, 5.531, 9.313], [-10.303, 5.531, 9.313], [-10.303, 0.097, 9.313], [-1.118, 3.857, 10.911], [-1.118, 9.291, 10.911], [-6.469, -1.578, 10.911], [-6.469, 3.857, 10.911], [-1.557, 1.139, 10.911], [-1.557, 6.574, 10.911], [-6.907, 6.574, 10.911], [-6.907, 1.139, 10.911], [-5.346, -0.016, 11.201], [-5.346, 5.419, 11.201], [-10.696, 5.419, 11.201], [-10.696, -0.016, 11.201], [-2.68, 2.702, 11.201], [-2.68, 8.137, 11.201], [-8.031, -2.733, 11.201], [-8.031, 2.702, 11.201], [-4.233, 1.579, 11.523], [-4.233, 7.013, 11.523], [-9.584, -3.856, 11.523], [-9.584, 1.579, 11.523], [-3.793, 4.296, 11.523], [-3.793, -1.139, 11.523], [-9.143, -1.139, 11.523], [-9.143, 4.296, 11.523], [-2.726, 0.22, 13.137], [-2.718, 5.654, 13.139], [-8.06, 5.651, 13.129], [-8.087, 0.231, 13.133], [-5.304, 2.946, 13.136], [-5.297, -2.505, 13.14], [-10.662, -2.495, 13.131], [-10.658, 2.939, 13.131], [-2.275, 2.604, 13.14], [-2.27, 8.049, 13.136], [-7.599, -2.84, 13.136], [-7.611, 2.613, 13.134], [-0.407, 5.319, 13.122], [-0.42, -0.106, 13.138], [-5.771, -0.118, 13.141], [-5.748, 5.328, 13.142], [-3.791, 4.279, 14.744], [-3.797, -1.156, 14.74], [-9.137, -1.174, 14.725], [-9.154, 4.278, 14.705], [-4.233, 1.554, 14.724], [-4.224, 6.991, 14.738], [-9.574, -3.878, 14.715], [-9.572, 1.566, 14.725], [-2.678, 2.741, 15.021], [-2.669, 8.17, 15.017], [-8.011, -2.703, 15.012], [-8.028, 2.761, 15.018], [-5.38, 0.024, 15.007], [-5.359, 5.454, 15.037], [-0.013, 0.03, 15.014], [-0.018, 5.452, 15.025], [-1.552, 1.135, 15.355], [-1.56, 6.562, 15.319], [-6.888, 6.556, 15.35], [-6.909, 1.136, 15.353], [-1.133, 3.84, 15.331], [-1.121, 9.291, 15.355], [-6.464, -1.592, 15.366], [-6.458, 3.85, 15.334], [-2.616, 5.228, 17.0], [-2.634, -0.235, 16.954], [-7.998, -0.246, 16.954], [-7.936, 5.24, 17.017], [-0.042, 2.532, 16.966], [-0.02, 7.914, 16.946], [-5.41, 7.913, 17.024], [-5.444, 2.5, 16.981], [-3.151, 2.818, 16.973], [-3.099, 8.215, 16.951], [-8.416, -2.69, 16.949], [-8.44, 2.909, 16.944], [-4.93, 0.117, 16.954], [-4.935, 5.521, 17.006], [-10.24, 5.561, 16.958], [-10.295, 0.078, 16.881], [-1.176, 3.942, 18.456], [-1.144, 9.387, 18.442], [-6.537, -1.503, 18.509], [-6.49, 3.933, 18.529], [-1.519, 1.217, 18.413], [-1.453, 6.668, 18.44], [-6.85, 6.67, 18.555], [-6.889, 1.219, 18.456], [-5.39, -0.094, 18.76], [-5.348, 5.304, 18.882], [-10.708, 5.398, 18.781], [-10.624, -0.117, 18.798], [-2.668, 2.628, 18.799], [-2.583, 8.046, 18.778], [-8.057, -2.78, 18.826], [-8.085, 2.586, 18.806], [-4.273, 1.576, 19.186], [-4.116, 6.942, 19.155], [-9.723, -3.647, 19.157], [-9.604, 1.644, 18.97], [-3.733, 4.28, 19.246], [-3.828, -1.182, 19.035], [-9.096, -1.059, 18.942], [-9.08, 4.504, 19.176], [-13.56, 9.76, 21.15], [-12.827, 7.131, 21.373], [-11.668, 4.704, 21.265], [-11.451, 12.914, 21.427], [-16.437, 8.878, 21.449], [-15.576, 6.415, 21.123], [-14.248, 4.126, 21.053], [-14.314, 12.328, 21.156], [-19.16, 8.129, 21.512], [-18.468, 5.605, 21.466], [-17.985, 3.025, 21.47], [-17.009, 0.591, 21.376], [-10.743, 10.356, 21.427], [-20.856, 2.279, 21.146], [-19.628, -0.202, 21.14], [-12.59, 11.224, 23.252], [-11.784, 8.7, 23.269], [-11.007, 6.186, 23.333], [-10.308, 3.638, 23.327], [-15.302, 10.556, 23.291], [-14.587, 8.004, 23.296], [-13.839, 5.461, 23.32], [-13.248, 2.912, 23.25], [-18.137, 9.794, 23.353], [-17.394, 7.212, 23.348], [-16.513, 4.76, 23.071], [-16.029, 2.229, 23.293], [-20.345, 6.514, 23.328], [-19.65, 3.964, 23.319], [-18.99, 1.397, 23.274], [-13.545, 9.603, 25.25], [-12.832, 7.067, 25.25], [-12.118, 4.531, 25.25], [-11.405, 12.864, 25.25], [-16.399, 8.878, 25.25], [-15.685, 6.342, 25.25], [-14.972, 3.806, 25.25], [-14.258, 12.139, 25.25], [-19.252, 8.154, 25.25], [-18.539, 5.618, 25.25], [-17.826, 3.082, 25.25], [-17.112, 0.545, 25.25], [-10.692, 10.328, 25.25], [-20.679, 2.357, 25.25], [-19.966, -0.179, 25.25], [-12.475, 11.234, 27.213], [-11.762, 8.697, 27.213], [-11.048, 6.161, 27.213], [-10.335, 3.625, 27.213], [-15.329, 10.509, 27.213], [-14.615, 7.973, 27.213], [-13.902, 5.437, 27.213], [-13.188, 2.9, 27.213], [-18.182, 9.784, 27.213], [-17.469, 7.248, 27.213], [-16.755, 4.712, 27.213], [-16.042, 2.176, 27.213], [-20.322, 6.524, 27.213], [-19.609, 3.987, 27.213], [-18.896, 1.451, 27.213]]}, "structure_relaxed_by_DFT": {"cell_angstrom": [[0.0, 10.869, 0.0], [-10.701, -5.435, 0.0], [0.0, 0.0, 32.713]], "elements": ["Ca", "Ca", "Ca", "Ca", "Ca", "Ca", "Ca", "Ca", "O", "O", "O", "O", "O", "O", "O", "O", "O", "O", "O", "O", "O", "O", "O", "O", "Ti", "Ti", "Ti", "Ti", "Ti", "Ti", "Ti", "Ti", "O", "O", "O", "O", "O", "O", "O", "O", "Ca", "Ca", "Ca", "Ca", "Ca", "Ca", "Ca", "Ca", "O", "O", "O", "O", "O", "O", "O", "O", "O", "O", "O", "O", "O", "O", "O", "O", "Ti", "Ti", "Ti", "Ti", "Ti", "Ti", "Ti", "Ti", "O", "O", "O", "O", "O", "O", "O", "O", "Ca", "Ca", "Ca", "Ca", "Ca", "Ca", "Ca", "Ca", "O", "O", "O", "O", "O", "O", "O", "O", "O", "O", "O", "O", "O", "O", "O", "O", "Ti", "Ti", "Ti", "Ti", "Ti", "Ti", "Ti", "Ti", "O", "O", "O", "O", "O", "O", "O", "O", "Ca", "Ca", "Ca", "Ca", "Ca", "Ca", "Ca", "Ca", "O", "O", "O", "O", "O", "O", "O", "O", "O", "O", "O", "O", "O", "O", "O", "O", "Ti", "Ti", "Ti", "Ti", "Ti", "Ti", "Ti", "Ti", "O", "O", "O", "O", "O", "O", "O", "O", "Pt", "Pt", "Pt", "Pt", "Pt", "Pt", "Pt", "Pt", "Pt", "Pt", "Pt", "Pt", "Pt", "Pt", "Pt", "Pt", "Pt", "Pt", "Pt", "Pt", "Pt", "Pt", "Pt", "Pt", "Pt", "Pt", "Pt", "Pt", "Pt", "Pt", "Pt", "Pt", "Pt", "Pt", "Pt", "Pt", "Pt", "Pt", "Pt", "Pt", "Pt", "Pt", "Pt", "Pt", "Pt", "Pt", "Pt", "Pt", "Pt", "Pt", "Pt", "Pt", "Pt", "Pt", "Pt", "Pt", "Pt", "Pt", "Pt", "Pt"], "positions_angstrom": [[-2.589, 0.269, 5.69], [-2.589, 5.704, 5.69], [-7.94, 5.704, 5.69], [-7.94, 0.269, 5.69], [-5.434, 2.986, 5.691], [-5.434, -2.448, 5.691], [-0.084, 2.986, 5.691], [-0.084, 8.421, 5.691], [-2.329, 2.584, 5.5], [-2.329, 8.019, 5.5], [-7.679, -2.85, 5.5], [-7.679, 2.584, 5.5], [-0.345, 5.302, 5.5], [-0.345, -0.133, 5.5], [-5.696, -0.133, 5.5], [-5.696, 5.302, 5.5], [-3.752, 4.331, 7.121], [-3.752, -1.104, 7.121], [-9.102, -1.104, 7.121], [-9.102, 4.331, 7.121], [-4.272, 1.613, 7.121], [-4.272, 7.048, 7.121], [-9.622, -3.821, 7.121], [-9.622, 1.613, 7.121], [-2.675, 2.772, 7.351], [-2.675, 8.206, 7.351], [-8.026, -2.663, 7.351], [-8.026, 2.772, 7.351], [-5.349, 0.054, 7.351], [-5.349, 5.489, 7.351], [-10.699, -5.38, 7.351], [-10.699, 0.054, 7.351], [-1.594, 1.084, 7.67], [-1.594, 6.518, 7.67], [-6.944, 6.518, 7.67], [-6.944, 1.084, 7.67], [-1.079, 3.801, 7.67], [-1.079, 9.235, 7.67], [-6.43, -1.634, 7.67], [-6.43, 3.801, 7.67], [-2.64, 5.206, 9.345], [-2.64, -0.229, 9.345], [-7.991, -0.229, 9.345], [-7.991, 5.206, 9.345], [-0.034, 2.488, 9.345], [-0.034, 7.923, 9.345], [-5.385, 7.923, 9.345], [-5.385, 2.488, 9.345], [-3.073, 2.814, 9.313], [-3.073, 8.249, 9.313], [-8.423, -2.621, 9.313], [-8.423, 2.814, 9.313], [-4.952, 0.097, 9.313], [-4.952, 5.531, 9.313], [-10.303, 5.531, 9.313], [-10.303, 0.097, 9.313], [-1.118, 3.857, 10.911], [-1.118, 9.291, 10.911], [-6.469, -1.578, 10.911], [-6.469, 3.857, 10.911], [-1.557, 1.139, 10.911], [-1.557, 6.574, 10.911], [-6.907, 6.574, 10.911], [-6.907, 1.139, 10.911], [-5.346, -0.016, 11.201], [-5.346, 5.419, 11.201], [-10.696, 5.419, 11.201], [-10.696, -0.016, 11.201], [-2.68, 2.702, 11.201], [-2.68, 8.137, 11.201], [-8.031, -2.733, 11.201], [-8.031, 2.702, 11.201], [-4.233, 1.579, 11.523], [-4.233, 7.013, 11.523], [-9.584, -3.856, 11.523], [-9.584, 1.579, 11.523], [-3.793, 4.296, 11.523], [-3.793, -1.139, 11.523], [-9.143, -1.139, 11.523], [-9.143, 4.296, 11.523], [-2.727, 0.226, 13.131], [-2.719, 5.662, 13.131], [-8.065, 5.658, 13.124], [-8.087, 0.235, 13.129], [-5.3, 2.953, 13.128], [-5.295, -2.497, 13.134], [-10.654, -2.49, 13.126], [-10.656, 2.949, 13.126], [-2.267, 2.611, 13.128], [-2.268, 8.054, 13.121], [-7.598, -2.836, 13.121], [-7.606, 2.62, 13.119], [-0.411, 5.32, 13.109], [-0.425, -0.101, 13.124], [-5.776, -0.111, 13.124], [-5.753, 5.333, 13.127], [-3.794, 4.284, 14.72], [-3.803, -1.152, 14.719], [-9.141, -1.171, 14.712], [-9.16, 4.281, 14.687], [-4.233, 1.562, 14.701], [-4.228, 6.994, 14.728], [-9.578, -3.878, 14.698], [-9.573, 1.57, 14.704], [-2.669, 2.743, 15.005], [-2.665, 8.175, 15.006], [-8.002, -2.704, 15.003], [-8.021, 2.765, 14.999], [-5.37, 0.031, 14.99], [-5.353, 5.457, 15.013], [-0.006, 0.038, 15.004], [-0.012, 5.46, 15.004], [-1.557, 1.14, 15.346], [-1.561, 6.565, 15.297], [-6.888, 6.554, 15.332], [-6.91, 1.139, 15.337], [-1.137, 3.845, 15.329], [-1.129, 9.294, 15.343], [-6.467, -1.591, 15.348], [-6.462, 3.851, 15.319], [-2.608, 5.238, 16.967], [-2.626, -0.232, 16.945], [-8.005, -0.248, 16.917], [-7.941, 5.256, 17.004], [-0.031, 2.54, 16.955], [-0.021, 7.93, 16.93], [-5.402, 7.916, 17.001], [-5.447, 2.503, 16.954], [-3.165, 2.825, 16.956], [-3.1, 8.204, 16.928], [-8.416, -2.718, 16.919], [-8.444, 2.91, 16.923], [-4.914, 0.122, 16.922], [-4.925, 5.508, 16.987], [-10.249, 5.547, 16.94], [-10.294, 0.09, 16.862], [-1.192, 3.949, 18.431], [-1.166, 9.392, 18.445], [-6.549, -1.5, 18.442], [-6.484, 3.918, 18.514], [-1.51, 1.225, 18.396], [-1.448, 6.672, 18.4], [-6.828, 6.668, 18.543], [-6.892, 1.216, 18.428], [-5.399, -0.077, 18.714], [-5.345, 5.322, 18.843], [-10.706, 5.423, 18.776], [-10.622, -0.081, 18.769], [-2.66, 2.656, 18.759], [-2.585, 8.057, 18.748], [-8.037, -2.749, 18.8], [-8.08, 2.61, 18.769], [-4.254, 1.547, 19.141], [-4.091, 6.902, 19.128], [-9.692, -3.682, 19.112], [-9.611, 1.647, 18.951], [-3.761, 4.248, 19.272], [-3.883, -1.231, 18.995], [-9.103, -1.073, 18.889], [-9.082, 4.483, 19.114], [-13.452, 9.708, 21.14], [-12.769, 7.107, 21.331], [-11.737, 4.647, 21.184], [-11.422, 12.885, 21.325], [-16.498, 8.848, 21.362], [-15.57, 6.408, 21.074], [-14.341, 4.063, 21.024], [-14.227, 12.274, 21.124], [-19.178, 8.102, 21.416], [-18.503, 5.578, 21.378], [-17.969, 3.024, 21.394], [-17.036, 0.564, 21.319], [-10.713, 10.35, 21.362], [-20.762, 2.324, 21.114], [-19.684, -0.224, 21.1], [-12.566, 11.24, 23.191], [-11.773, 8.698, 23.202], [-10.985, 6.168, 23.216], [-10.316, 3.628, 23.229], [-15.298, 10.528, 23.171], [-14.599, 7.994, 23.19], [-13.844, 5.464, 23.22], [-13.225, 2.926, 23.174], [-18.162, 9.776, 23.269], [-17.409, 7.196, 23.262], [-16.537, 4.743, 23.013], [-15.999, 2.216, 23.192], [-20.339, 6.508, 23.244], [-19.65, 3.948, 23.236], [-18.97, 1.39, 23.198], [-13.551, 9.6, 25.124], [-12.838, 7.063, 25.124], [-12.124, 4.527, 25.124], [-11.411, 12.86, 25.124], [-16.405, 8.875, 25.124], [-15.691, 6.339, 25.124], [-14.978, 3.802, 25.124], [-14.264, 12.136, 25.124], [-19.258, 8.15, 25.124], [-18.545, 5.614, 25.124], [-17.831, 3.078, 25.124], [-17.118, 0.542, 25.124], [-10.698, 10.324, 25.124], [-20.685, 2.353, 25.124], [-19.972, -0.183, 25.124], [-12.481, 11.23, 27.087], [-11.768, 8.694, 27.087], [-11.054, 6.158, 27.087], [-10.341, 3.621, 27.087], [-15.334, 10.505, 27.087], [-14.621, 7.969, 27.087], [-13.908, 5.433, 27.087], [-13.194, 2.897, 27.087], [-18.188, 9.781, 27.087], [-17.475, 7.244, 27.087], [-16.761, 4.708, 27.087], [-16.048, 2.172, 27.087], [-20.328, 6.52, 27.087], [-19.615, 3.984, 27.087], [-18.902, 1.448, 27.087]]}, "run_times": ["search of a film's placings with PET-MAD (220 atoms): 165 s on 16 vCPUs (AMD EPYC).", "r²SCAN+rVV10 relaxation of a slab (220 atoms): 763 s on 60 vCPUs (Intel Xeon).", "r²SCAN+rVV10 relaxation of a slab, 4 runs (60 to 160 atoms): 75 to 2,323 s each on 16 vCPUs (AMD EPYC, Intel Xeon).", "r²SCAN+rVV10 levels of a slab (220 atoms): 180 s on 60 vCPUs (AMD EPYC)."]}